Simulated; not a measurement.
{"formula": "KZnInF6", "space_group": "P-31c", "property": "relaxed structure and formation energy", "method": {"name": "r²SCAN", "program": "dft", "known_error": "On oxides and halides in our tests, it missed measured formation enthalpies by 0.07 eV per atom and volumes by 1% on average. Its competing phases and elements may have used any of our builds. Put on one zero, their energies agreed within 0.13 meV per atom in nine of ten, but about one magnetic run in fifty ended in another state."}, "notes": ["A learned potential took the relaxation's first steps, and DFT finished it. No distortion of lower symmetry was looked for, except any that an order of spins or orbitals brings, so the crystal may be unstable against one.", "The hull is built from a list of measured and predicted phases of these elements, in the same method. Most of those were relaxed by a learned potential and then loosely by DFT, which in a few left the potential's cell as it was.", "The formation energy is relative to bcc K, hcp Zn, tetragonal In and F₂ molecules.", "Our list of phases has no other structure of this formula, so none was compared.", "The gap of a halide in r²SCAN is typically 25 to 35% too narrow, by our tests."], "values": {"formation_energy_eV_per_atom": -2.808, "energy_above_hull_meV_per_atom": 24, "cohesive_energy_eV_per_atom": 3.92, "band_gap_eV": 5.06, "gap_is_direct": false, "least_direct_gap_eV": 5.08, "density_g_per_cm3": 3.75, "volume_Å3_per_atom": 16.4, "magnetic_order": "none", "dimensions_of_bonding": 3, "is_polar": false, "nearest_neighbours_Å": {"Zn–F": 2.04, "In–F": 2.09, "K–F": 2.67}, "neighbours": {"K": "6 F at 2.67 Å [KF₆ octahedron, angles 84 to 96°]", "Zn": "6 F at 2.04 Å [ZnF₆ octahedron, angles 80 to 95°]", "In": "6 F at 2.09 Å [InF₆ octahedron, angles 78 to 95°]", "F": "1 Zn at 2.04 Å, 1 In at 2.09 Å (Zn–F–In 101°) and 1 K at 2.67 Å"}, "shortest_distances_of_other_pairs_Å": {"Zn–In": 3.18}, "lowest_mixture_of_other_formulas": [{"formula": "KIn2F7", "space_group": "Immm", "share_of_atoms": 0.556, "formation_energy_eV_per_atom": -2.902, "structure_is_from": "the Materials Project"}, {"formula": "KZnF3", "space_group": "Pm-3m", "share_of_atoms": 0.278, "formation_energy_eV_per_atom": -2.836, "structure_is_from": "the Materials Project"}, {"formula": "ZnF2", "space_group": "P4_2/mnm", "share_of_atoms": 0.167, "formation_energy_eV_per_atom": -2.591, "structure_is_from": "the Materials Project"}], "energy_above_that_mixture_meV_per_atom": 24}, "structure": {"cell": {"a": 5.505, "c": 11.248}, "sites": [["K", "2b", 0, 0, 0], ["Zn", "2c", "1/3", "2/3", 0.25], ["In", "2d", "2/3", "1/3", 0.25], ["F", "12i", 0.0064, 0.3781, 0.1505]], "relaxed_in": "r²SCAN", "before_relaxation": {"source": "a calculated one from the Alexandria database", "space_group": "P-31c", "cell": {"a": 5.618, "c": 11.279}, "sites": [["K", "2b", 0, 0, 0], ["Zn", "2c", "1/3", "2/3", 0.25], ["In", "2d", "2/3", "1/3", 0.25], ["F", "12i", 0.0052, 0.3794, 0.1493]]}}, "notes_on_the_results": {"notes": ["Through its 6 F, Zn shares edges with 3 In. Through its 6 F, In shares edges with 3 Zn. That count leaves out K.", "No moments survive from a start with parallel spins.", "The band gap is indirect, from a point near k = (0.66, −0.33, 0.36) to Γ. The least direct gap lies at Γ. Here k is in the reciprocal axes of the conventional cell."]}, "run_times": {"relaxation_and_ground_state": ["The learned potential PET-MAD, first guess at the structure, which DFT may not use (18 atoms): 13 s on 4 vCPUs (AMD EPYC).", "r²SCAN single point, 2 runs (18 atoms): 27 s (48 k-points, spin-polarised) and 27 s (196 k-points) on 4 vCPUs (Intel Xeon).", "r²SCAN relaxation (18 atoms, 48 k-points, 6 steps): 17 s on 4 vCPUs (Intel Xeon).", "r²SCAN single point with band energies, 3 runs (18 atoms, 32 k-points): from 15 s (bands at 15 k-points) to 37 s (bands at 36 k-points) on 4 vCPUs (Intel Xeon), summing to 71 s.", "Together these used 10 vCPU-minutes."]}}